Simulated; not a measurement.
{"formula": "Pd8GeAs2", "space_group": "C2/m", "property": "optical response and colour of a metal", "method": {"name": "r²SCAN", "program": "dft", "known_error": "In our tests on 21 metals, its reflectance near 633 nm missed the measured one by 4 percentage points in the median, but by 19 to 28 in copper, TiN and AuAl₂, and in an earlier test by 38 in VN."}, "notes": ["The spectrum is that of independent particles, without local fields or spin–orbit coupling. The free electrons' damping isn't calculated, but taken as 0.1 eV. The transitions between bands are smeared by 0.1 eV, and their lifetimes, which would smooth peaks and dips, are left out.", "A reflectance is a flat surface's at normal incidence, and the colour is that of its mirror reflection in daylight. They and ε are means over polarisations. The film is free-standing and has that mean ε, and the sunlight is AM1.5G. The sphere is far smaller than the wavelength, and a value for a range is a mean over photon energy.", "The lowest plasmon is taken as the first energy at which ε₁ rises through zero with an ε₂ under 2, or under 5 if that zero is sharp."], "structure": {"cell": {"a": 14.473, "b": 4.105, "c": 6.092, "beta": 111.61}, "sites": [["Pd", "4i", 0.0895, 0, 0.4525], ["Pd", "4i", 0.1726, 0, 0.9615], ["Pd", "4i", 0.3063, 0, 0.6988], ["Pd", "4i", 0.4689, 0, 0.1994], ["Ge", "2a", 0, 0, 0], ["As", "4i", 0.3238, 0, 0.3173]], "relaxed_in": "r²SCAN", "starting_structure": "a calculated one from the Alexandria database"}, "values": {"unscreened_plasma_energy_of_free_electrons_eV": 4.29, "least_unscreened_plasma_energy_over_polarisations_eV": 3.48, "polarisation_of_plasmon_and_onset": "in the direction in which the crystal conducts best", "lowest_plasmon_eV": null, "interband_onset_eV": null, "reflectance_percent": {"450 nm": 49, "550 nm": 54, "633 nm": 57, "650 nm": 58}, "permittivity_at_633_nm": {"ε1": -3.6, "ε2": 19}, "interband_ε2": {"0.5 eV": 54, "0.75 eV": 38, "1 eV": 34, "1.25 eV": 26, "1.5 eV": 23, "2 eV": 18, "3 eV": 11, "5 eV": 7.0}, "plasmonic_quality_−ε1/ε2_at_633_nm": 0.19, "colour_CIELAB": {"L*": 78, "a*": 1, "b*": 5, "C*": 5}, "sunlight_absorbed_by_an_opaque_piece_percent": 41, "daylight_through_a_10_nm_film_percent": 27, "width_of_hyperbolic_range_eV": 0.0, "absorption_of_a_small_sphere_in_water_um2_per_um3": {"400 to 700 nm": 19, "700 to 1350 nm": 5.5}, "mean_interband_ε2_from_800_to_2500_nm": 33}, "ground_state": {"method": "r²SCAN", "program": "dft", "energy_above_hull_meV_per_atom": 12, "magnetic_order": "none"}, "notes_on_the_results": {"notes": ["The free electrons' plasma energy is 4.29 eV (4.8 along b, 4.5 along c and 3.5 perpendicular to the bc plane). The plasmon is given for light polarised in the direction in which the crystal conducts best. That polarisation's ε₁ first rises through zero at 3.10 eV, but with an ε₂ of 9.5 that is too damped to count as a plasmon. That polarisation has no plasmon up to 24 eV.", "For light polarised in the direction in which the crystal conducts best, the ε₂ of the transitions between bands is already over 1 at 0.3 eV, the lowest energy that is looked at, so no onset is given.", "At 633 nm, depending on the polarisation, the reflectance runs from 55 to 60%, a contrast of 6 points by the unrounded values.", "The absorption of a small sphere of it in water has no strong, clear peak between 0.5 and 5 eV, but rises to 63 μm² per μm³ by 5 eV. The sphere's plasmon needs ε₁ near −3.5 and a small ε₂.", "From 5.92 eV to 6.83 eV, ε₁ is negative for one polarisation and positive for another, and that is the widest of several such stretches. But to count as hyperbolic it has to be larger in size than ε₂ in both, and no such range is 0.05 eV wide. Within that stretch it comes nearest at 6.22 eV, where ε is −0.31 + 5.2i along a and 0.31 + 5.1i perpendicular to the ab plane."]}, "run_times": {"this_property": ["r²SCAN single point with independent-particle optics (11 atoms, 384 k-points, 188 bands, k·p interpolation between the k-points): 77 s on 16 vCPUs (AMD EPYC)."]}}